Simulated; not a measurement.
{"formula": "LuVO4", "space_group": "Cmcm", "property": "Seebeck coefficient against doping and temperature", "of": {"carriers": "electrons"}, "method": {"name": "Boltzmann equation at a constant relaxation time, on HSE06's bands with spin–orbit coupling, as our own script fitted them to its levels and r²SCAN's", "program": "The DFT code and BoltzTraP2 26.3.1", "known_error": "In our only tests with gaps over 1 eV in r²SCAN, on three oxides and TiCoSb, whose gaps reach 2.2 eV, it fell short of all 14 measured coefficients, typically by a third."}, "notes": ["BoltzTraP2 interpolated the bands from 189 k-points that symmetry leaves distinct, and misses further points near the edges by about 2 meV.", "Each mass is that of one parabolic band with as many electrons and the same conductivity or Seebeck coefficient.", "The values without an axis are for grains of all orientations side by side.", "While one sign of carrier conducts, the coefficient depends on how the relaxation time changes with energy, and not on its length. The second set of values has scattering in proportion to the density of states, which in doped crystals missed measurements by more, nearly always falling short, and sometimes had the wrong sign.", "The highest power factor is sought among the dopings of 10¹⁷ to 10²¹ per cm³ that give the coefficient the carriers' own sign, and leave the Fermi level within 0.5 eV of the gap.", "Doping only moves the Fermi level in the static crystal's bands, which is crude at 10²¹ per cm³. Phonon drag and polarons are left out, and whether the crystal can be so doped or so heated isn't calculated.", "The remaining notes are on the crystal's structure and ground state.", "In our tests on thirteen oxides of pentavalent V, the gap in r²SCAN was from 13% narrower than the measured one to 30% wider, and more often wider."], "caution": "Some of these results are doubtful; see the notes after them.", "structure": {"cell": {"a": 5.764, "b": 8.593, "c": 6.925}, "sites": [["Lu", "4a", 0, 0, 0], ["V", "4c", 0, 0.3626, 0.25], ["O", "8f", 0, 0.2515, 0.053], ["O", "8g", 0.2439, 0.9746, 0.25]], "relaxed_in": "r²SCAN", "starting_structure": "a calculated one from the Open Quantum Materials Database"}, "values": {"net_doping_per_cm3": [1e+18, 1e+19, 1e+20, 1e+21], "seebeck_coefficient_microvolt_per_K": {"300 K": [-530, -333, -152, -43], "600 K": [-625, -427, -236, -90], "900 K": [-692, -494, -300, -134]}, "seebeck_coefficient_with_scattering_by_density_of_states_microvolt_per_K": {"300 K": [-475, -280, -108, -6], "600 K": [-564, -367, -177, -22], "900 K": [-622, -424, -230, -55]}, "seebeck_coefficient_by_axis_microvolt_per_K": {"a": {"300 K": [-530, -333, -152, -41], "600 K": [-623, -425, -233, -81], "900 K": [-685, -487, -292, -122]}, "b": {"300 K": [-530, -333, -152, -48], "600 K": [-628, -430, -240, -102], "900 K": [-700, -502, -308, -146]}, "c": {"300 K": [-530, -334, -152, -43], "600 K": [-626, -428, -237, -93], "900 K": [-696, -498, -304, -142]}}, "conductivity_over_relaxation_time_1e18_per_ohm_m_s": {"300 K": [0.021, 0.21, 2.1, 16], "600 K": [0.019, 0.19, 1.8, 14], "900 K": [0.014, 0.14, 1.4, 10]}, "conductivity_over_relaxation_time_by_axis_1e18_per_ohm_m_s": {"a": {"300 K": [0.032, 0.32, 3.1, 23], "600 K": [0.028, 0.28, 2.7, 20], "900 K": [0.021, 0.21, 2.0, 15]}, "b": {"300 K": [0.02, 0.19, 1.9, 14], "600 K": [0.017, 0.17, 1.7, 13], "900 K": [0.014, 0.14, 1.3, 10]}, "c": {"300 K": [0.013, 0.13, 1.2, 9.3], "600 K": [0.011, 0.11, 1.1, 8.1], "900 K": [0.0087, 0.086, 0.84, 6.4]}}, "fermi_level_above_the_conduction_band_bottom_eV": {"300 K": [-0.1, -0.03, 0.04, 0.23], "600 K": [-0.25, -0.13, 0.0, 0.2], "900 K": [-0.44, -0.26, -0.07, 0.15]}, "conductivity_mass_in_electron_masses": {"300 K": [1.3, 1.3, 1.4, 1.8], "600 K": [1.5, 1.5, 1.6, 2.1], "900 K": [2.0, 2.0, 2.0, 2.7]}, "seebeck_mass_in_electron_masses": {"300 K": [1.3, 1.3, 1.3, 1.5], "600 K": [1.4, 1.4, 1.4, 1.6], "900 K": [1.6, 1.6, 1.6, 1.7]}, "highest_power_factor_over_relaxation_time_1e10_W_per_m_K2_s": {"300 K": 4.8, "600 K": 12, "900 K": 19}, "doping_at_that_power_factor_per_cm3": {"300 K": 1e+20, "600 K": 4e+20, "900 K": 7e+20}, "seebeck_coefficient_at_that_power_factor_microvolt_per_K": {"300 K": -137, "600 K": -145, "900 K": -160}, "gap_of_these_bands_eV": 4.86}, "ground_state": {"method": "r²SCAN", "program": "dft", "energy_above_hull_meV_per_atom": 77, "magnetic_order": "none"}, "notes_on_the_results": {"notes": ["The bands are r²SCAN's, corrected by a fit to HSE06's own levels at 52 k-points. Near the edges the fit misses a point that is left out of it by about 15 meV, on average.", "The bands have a gap of 4.86 eV, against a gap of 3.58 eV in r²SCAN with spin–orbit coupling.", "Within 0.3 eV of their bottom, the conduction bands have minima at Γ (one valley). Near the valence band's top the fit misses one of HSE06's own levels by 57 meV.", "The remaining notes are on the crystal's structure and ground state.", "The crystal lies 77 meV per atom above another structure of this formula, a measured one (COD 9013518) in space group I4_1/amd."]}, "run_times": {"this_property": ["r²SCAN+SOC single point with band energies, 6 runs (12 atoms, 48 k-points): from 9 s (bands at 14 k-points) to 30 s (bands at 78 k-points) on 16 vCPUs (Intel Xeon), summing to 1.8 min.", "r²SCAN+SOC single point with band energies (12 atoms, 48 k-points, bands at 4 k-points): 28 s on 4 vCPUs (Intel Xeon).", "Gaussian-process model of a hybrid's correction to the bands, 4 runs: 2 to 3 s each on 4 vCPUs (AMD EPYC), summing to 11 s.", "HSE06+SOC single point with band energies, 3 runs (12 atoms, 24 k-points, light settings): from 69 s (bands at 12 k-points) to 2.5 min (bands at 18 k-points) on 16 vCPUs (Intel Xeon), summing to 5.2 min.", "BoltzTraP2, band interpolation and Boltzmann transport (12 atoms, 14 bands, 189 irreducible k-points): 6 s on 4 vCPUs (AMD EPYC).", "BoltzTraP2, band interpolation and search for valleys (12 atoms, 14 bands, 189 irreducible k-points): 3 s on 4 vCPUs (AMD EPYC).", "Together these used 1.9 vCPU-hours."]}}